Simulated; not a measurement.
{"material": "amorphous Si₀.₇Ga₀.₃O₁.₈₅ on SiGe", "family": "amorphous insulators on silicon, germanium and other cubic channels", "design": {"channel": "SiGe", "host": "Si", "guest": "Ga", "share": 0.3, "nitrogen": 0}, "what": "one periodic stack of amorphous Si₀.₇Ga₀.₃O₁.₈₅ and SiGe(001), with two interfaces", "formula": "Ga14Ge44O103Si77", "method": "A stack is periodic, with two abrupt interfaces on SiGe(001), and has no native oxide, interlayer, hydrogen or fixed charge. The insulator has just enough extra anions to take the electrons of the faces' cut bonds. The channel is an unstrained, ordered cell of eight atoms, and not a random alloy. The insulator was melted and quenched between the faces by the learned potential PET-MAD, with every mass set to 25 u, under restraints that keep the channel whole, its back bonds free of anions, the anions apart and the film unpolarised. Then r²SCAN relaxed it for up to about eight steps at one k-point, with the channel's inner planes held, and lined up the two sides by the potentials at their atoms. The insulator's edges are medians over 6 cells of the glass alone, which PET-MAD quenched and r²SCAN relaxed. They are from PBE0 with 1/ε∞ of exact exchange, in one snapshot of PET-MAD's zero-point and 300 K vibrations. The channel's edges are HSE06's at r²SCAN's lattice, with the valence edge raised as spin–orbit coupling raises r²SCAN's. The code is our DFT code, but for the channel's lattice and spin–orbit shift and the glass's ε∞, which are VASP's.", "check_against_measurements": {"summary": "This method failed its check, against internal photoemission from one group on 12 channels and photoemission from seven groups on silicon. Between channels, a change in the insulator's conduction edge over the channel's valence edge was 0.68 eV off (root mean square), where 0.5 was allowed and predicting no change gives 0.70. A change of insulator was 0.69 eV off for electrons, against 0.64, and 0.87 for holes, against 0.92. Without silica, both were about twice as far off as predicting no change. Against internal photoemission, the conduction edges of insulators other than silica lay 0.5 eV too low on silicon, on average, and 0.5 eV too high on germanium. Barriers for holes were 0.7 eV too high on average, and Al₂O₃'s and HfO₂'s on silicon 0.9 to 2.3 eV too high. Nine of the alloy channels weren't compared, SiGe among them. The channel's gap, which the barrier for electrons subtracts, is unchecked, as are the density, the permittivity and the bonds.", "properties": {}}, "caveats": ["The potential feels no long-range field, and it sets where the ions near the interface end up, and so the interface's dipole. Melting eight pairs again in r²SCAN moved their mean barriers by up to 0.7 eV, and the standard errors leave that out.", "A stack has a gap if r²SCAN gives it over 0.3 eV at its one k-point. The others are averaged in, and the mean is unsound if they are the majority.", "By our own rule, a cell is partly crystallised if its cations' strongest Bragg peak is over half a perfect crystal's. Glassy ones have 0.15 to 0.4 of it, and some lie between.", "The hybrid's gaps of these glasses can miss those of real films by about 2 eV either way. Silica's is 9.9 eV against a measured 8.9 (Afanas'ev and Stesmans, 2000)."], "this_stack": {"electron_barrier_ev": 2.924, "hole_barrier_ev": 4.258, "r2scan_gap_at_one_k_point_ev": 0.01}, "mean_of_all_stacks": {"electron_barrier_ev": 2.395, "hole_barrier_ev": 4.782, "percent_with_a_gap": 70.0}, "partly_crystallised": false, "strongest_bragg_peak_of_the_cations": 0.174, "mean_atom_of_the_channel_faces": {"bonds_to_insulator_anions": 2.062, "bonds_to_insulator_cations": 0.0, "bonds_along_the_face": 0.0, "share_with_under_four_bonds": 0.0}, "largest_force_left_ev_angstrom": 0.052, "quench_ps": 13.8, "structure_from_learned_potential": {"lattice_angstrom": [[11.106, 0.0, 0.0], [0.0, 11.106, 0.0], [0.0, 0.0, 33.04]], "sites_fractional": [["Si", 0.9929, 0.9824, 0.4223], ["Ge", 0.2933, 0.2553, 0.4213], ["Si", 0.0354, 0.5279, 0.4213], ["Ge", 0.2432, 0.7368, 0.4188], ["Si", 0.5406, 0.0202, 0.4159], ["Ge", 0.7343, 0.2375, 0.4137], ["Si", 0.4821, 0.4816, 0.4247], ["Ge", 0.7779, 0.774, 0.4234], ["Si", 0.1324, 0.3725, 0.383], ["Ge", 0.3955, 0.1214, 0.3749], ["Si", 0.1234, 0.875, 0.3784], ["Ge", 0.3876, 0.6213, 0.3789], ["Si", 0.6164, 0.3824, 0.3777], ["Ge", 0.894, 0.1279, 0.3792], ["Si", 0.6353, 0.8733, 0.3771], ["Ge", 0.8906, 0.6284, 0.3797], ["Si", 0.011, 0.2559, 0.3376], ["Ge", 0.2493, 0.0023, 0.3373], ["Si", 0.0051, 0.7529, 0.3355], ["Ge", 0.2497, 0.5007, 0.3378], ["Si", 0.5068, 0.255, 0.3341], ["Ge", 0.7569, 0.0048, 0.3366], ["Si", 0.5065, 0.7511, 0.3371], ["Ge", 0.7507, 0.506, 0.3384], ["Si", 0.1223, 0.125, 0.2941], ["Ge", 0.3778, 0.375, 0.2941], ["Si", 0.1223, 0.625, 0.2941], ["Ge", 0.3778, 0.875, 0.2941], ["Si", 0.6223, 0.125, 0.2941], ["Ge", 0.8778, 0.375, 0.2941], ["Si", 0.6223, 0.625, 0.2941], ["Ge", 0.8778, 0.875, 0.2941], ["Si", 0.0027, 0.0, 0.2521], ["Ge", 0.2472, 0.25, 0.2521], ["Si", 0.0027, 0.5, 0.2521], ["Ge", 0.2472, 0.75, 0.2521], ["Si", 0.5027, 0.0, 0.2521], ["Ge", 0.7472, 0.25, 0.2521], ["Si", 0.5027, 0.5, 0.2521], ["Ge", 0.7472, 0.75, 0.2521], ["Si", 0.1223, 0.375, 0.2101], ["Ge", 0.3778, 0.125, 0.2101], ["Si", 0.1223, 0.875, 0.2101], ["Ge", 0.3778, 0.625, 0.2101], ["Si", 0.6223, 0.375, 0.2101], ["Ge", 0.8778, 0.125, 0.2101], ["Si", 0.6223, 0.875, 0.2101], ["Ge", 0.8778, 0.625, 0.2101], ["Si", 0.0027, 0.25, 0.1681], ["Ge", 0.2472, 0.0, 0.1681], ["Si", 0.0027, 0.75, 0.1681], ["Ge", 0.2472, 0.5, 0.1681], ["Si", 0.5027, 0.25, 0.1681], ["Ge", 0.7472, 0.0, 0.1681], ["Si", 0.5027, 0.75, 0.1681], ["Ge", 0.7472, 0.5, 0.1681], ["Si", 0.1223, 0.125, 0.1261], ["Ge", 0.3778, 0.375, 0.1261], ["Si", 0.1223, 0.625, 0.1261], ["Ge", 0.3778, 0.875, 0.1261], ["Si", 0.6223, 0.125, 0.1261], ["Ge", 0.8778, 0.375, 0.1261], ["Si", 0.6223, 0.625, 0.1261], ["Ge", 0.8778, 0.875, 0.1261], ["Si", 0.9957, 0.007, 0.0872], ["Ge", 0.257, 0.2452, 0.0827], ["Si", 0.0006, 0.4984, 0.0852], ["Ge", 0.2511, 0.7496, 0.0836], ["Si", 0.5064, 0.9962, 0.0828], ["Ge", 0.7384, 0.26, 0.0837], ["Si", 0.4981, 0.5069, 0.0837], ["Ge", 0.7488, 0.7474, 0.0834], ["Si", 0.1278, 0.3776, 0.0454], ["Ge", 0.3895, 0.1187, 0.0381], ["Si", 0.1058, 0.8722, 0.0496], ["Ge", 0.3939, 0.6434, 0.0369], ["Si", 0.5918, 0.3653, 0.0431], ["Ge", 0.882, 0.1387, 0.0458], ["Si", 0.6307, 0.8754, 0.0395], ["Ge", 0.8671, 0.6092, 0.0426], ["Si", 0.032, 0.2321, 0.0058], ["Ge", 0.2295, 0.992, 0.0074], ["Si", 0.0054, 0.7316, 0.0086], ["Ge", 0.2296, 0.5297, 0.006], ["Si", 0.5102, 0.1527, 0.9779], ["Ge", 0.7499, 0.0253, 0.0026], ["Si", 0.5478, 0.7432, 0.9891], ["Ge", 0.7123, 0.4973, 0.0028], ["Si", 0.2518, 0.511, 0.78], ["Si", 0.3534, 0.186, 0.8382], ["Si", 0.7784, 0.5163, 0.5505], ["O", 0.606, 0.975, 0.8867], ["Ga", 0.2206, 0.7224, 0.6418], ["O", 0.4306, 0.1871, 0.8801], ["O", 0.0639, 0.0161, 0.4648], ["O", 0.9925, 0.2648, 0.9589], ["O", 0.0414, 0.3542, 0.7332], ["O", 0.7984, 0.8731, 0.5425], ["Si", 0.9815, 0.2734, 0.8599], ["O", 0.9448, 0.7925, 0.969], ["Si", 0.5481, 0.5769, 0.6561], ["O", 0.3889, 0.5944, 0.5456], ["O", 0.0428, 0.0648, 0.6421], ["O", 0.8477, 0.1111, 0.6805], ["O", 0.4404, 0.2235, 0.8017], ["Si", 0.9092, 0.4084, 0.6252], ["O", 0.4937, 0.7575, 0.7572], ["Si", 0.5007, 0.9313, 0.9175], ["O", 0.1613, 0.6887, 0.9169], ["O", 0.6812, 0.5897, 0.7994], ["O", 0.3906, 0.9709, 0.7512], ["O", 0.5464, 0.9231, 0.81], ["O", 0.6402, 0.5375, 0.5404], ["Si", 0.5631, 0.1102, 0.6976], ["O", 0.7799, 0.3158, 0.4569], ["O", 0.1101, 0.5541, 0.7762], ["O", 0.5153, 0.0543, 0.6014], ["Ga", 0.1718, 0.4762, 0.6505], ["O", 0.5776, 0.1608, 0.7434], ["O", 0.5332, 0.5539, 0.4617], ["O", 0.3577, 0.9792, 0.5155], ["Si", 0.8938, 0.3682, 0.4816], ["Ga", 0.5764, 0.158, 0.5613], ["O", 0.4772, 0.9483, 0.4514], ["O", 0.0091, 0.2905, 0.8141], ["O", 0.3686, 0.4052, 0.8964], ["O", 0.8802, 0.6536, 0.71], ["O", 0.2675, 0.9073, 0.9643], ["O", 0.5342, 0.4338, 0.6537], ["Si", 0.6446, 0.4785, 0.7705], ["O", 0.3018, 0.5139, 0.8257], ["Ga", 0.2897, 0.0419, 0.7167], ["O", 0.8956, 0.7385, 0.8125], ["O", 0.4221, 0.0797, 0.6793], ["O", 0.1265, 0.1222, 0.9928], ["Si", 0.9217, 0.9037, 0.9379], ["O", 0.3338, 0.83, 0.8131], ["O", 0.1251, 0.6531, 0.0013], ["O", 0.9637, 0.7831, 0.492], ["O", 0.2042, 0.1704, 0.7307], ["O", 0.2002, 0.14, 0.5356], ["O", 0.7412, 0.7412, 0.4746], ["O", 0.8464, 0.6428, 0.541], ["O", 0.9925, 0.5312, 0.94], ["Si", 0.9358, 0.7857, 0.7214], ["O", 0.003, 0.2739, 0.4831], ["O", 0.1908, 0.9306, 0.6931], ["O", 0.2486, 0.2885, 0.842], ["Si", 0.3841, 0.6398, 0.5905], ["Si", 0.7911, 0.5455, 0.695], ["O", 0.5136, 0.6341, 0.6132], ["O", 0.4964, 0.78, 0.5071], ["O", 0.477, 0.0382, 0.9498], ["O", 0.2905, 0.8076, 0.4637], ["Ga", 0.5233, 0.6172, 0.5133], ["O", 0.9638, 0.8672, 0.6801], ["Si", 0.6418, 0.9893, 0.8389], ["Si", 0.2664, 0.4215, 0.8621], ["O", 0.47, 0.2734, 0.9541], ["O", 0.9057, 0.8494, 0.8933], ["Si", 0.8104, 0.616, 0.8211], ["Si", 0.0822, 0.9373, 0.6607], ["Ga", 0.1153, 0.6786, 0.7356], ["O", 0.2484, 0.2129, 0.9298], ["O", 0.7401, 0.4728, 0.7337], ["O", 0.7701, 0.9235, 0.8358], ["O", 0.8409, 0.0375, 0.6026], ["O", 0.2263, 0.4867, 0.9551], ["Si", 0.2959, 0.9183, 0.8504], ["Si", 0.4397, 0.8727, 0.7817], ["Si", 0.1802, 0.3115, 0.7252], ["Si", 0.4065, 0.8709, 0.4862], ["O", 0.9107, 0.2616, 0.6213], ["O", 0.4463, 0.1927, 0.5281], ["Ga", 0.9928, 0.4199, 0.7803], ["Si", 0.3748, 0.2698, 0.9166], ["O", 0.3854, 0.3789, 0.4368], ["Si", 0.4464, 0.6354, 0.7376], ["Ga", 0.0626, 0.1469, 0.5072], ["O", 0.768, 0.6774, 0.8649], ["Ga", 0.9006, 0.399, 0.9359], ["O", 0.6824, 0.6114, 0.6709], ["O", 0.8704, 0.9066, 0.4288], ["O", 0.0398, 0.1614, 0.8808], ["O", 0.2762, 0.5731, 0.6181], ["O", 0.6314, 0.6266, 0.9821], ["Si", 0.544, 0.3023, 0.6331], ["O", 0.3886, 0.8977, 0.8887], ["Si", 0.3294, 0.1259, 0.5117], ["O", 0.6152, 0.2929, 0.5914], ["Si", 0.9071, 0.1233, 0.6362], ["O", 0.4519, 0.6353, 0.6888], ["Si", 0.8195, 0.0143, 0.5543], ["O", 0.9527, 0.4846, 0.4585], ["O", 0.1681, 0.8942, 0.8698], ["O", 0.1611, 0.6278, 0.6828], ["O", 0.2856, 0.1684, 0.4658], ["Si", 0.5798, 0.2126, 0.7891], ["O", 0.5115, 0.515, 0.7539], ["O", 0.1243, 0.8462, 0.624], ["O", 0.8863, 0.4986, 0.811], ["O", 0.7613, 0.4148, 0.9616], ["O", 0.8129, 0.4756, 0.5962], ["O", 0.05, 0.9756, 0.9368], ["O", 0.6318, 0.1238, 0.4317], ["O", 0.531, 0.813, 0.946], ["O", 0.8379, 0.8743, 0.7417], ["Si", 0.8373, 0.8055, 0.8531], ["Ga", 0.0522, 0.9023, 0.5109], ["Si", 0.835, 0.7601, 0.5131], ["O", 0.3007, 0.0538, 0.832], ["O", 0.7125, 0.0964, 0.5379], ["O", 0.8634, 0.4462, 0.6703], ["O", 0.9562, 0.0382, 0.5331], ["O", 0.0436, 0.4586, 0.6187], ["O", 0.1696, 0.8535, 0.5416], ["Ga", 0.1008, 0.1424, 0.9314], ["O", 0.3373, 0.7793, 0.6031], ["O", 0.406, 0.2501, 0.6266], ["Ga", 0.7897, 0.9797, 0.7037], ["O", 0.8846, 0.3472, 0.8839], ["O", 0.64, 0.3459, 0.7905], ["Ga", 0.2458, 0.915, 0.583], ["O", 0.6057, 0.2175, 0.6682], ["O", 0.6516, 0.1466, 0.9885], ["Si", 0.128, 0.5512, 0.9244], ["O", 0.1383, 0.6224, 0.4352], ["O", 0.1413, 0.4669, 0.8825], ["O", 0.8439, 0.4101, 0.5243], ["O", 0.225, 0.3584, 0.6815], ["Ga", 0.1765, 0.8493, 0.9224], ["O", 0.3042, 0.6236, 0.7524], ["O", 0.6522, 0.1265, 0.8212], ["O", 0.2801, 0.0393, 0.6155], ["O", 0.6314, 0.9834, 0.6953], ["O", 0.2654, 0.3826, 0.7593], ["Si", 0.4039, 0.1032, 0.6271], ["O", 0.8103, 0.983, 0.9543]]}, "structure_after_r2scan": {"lattice_angstrom": [[11.106, 0.0, 0.0], [0.0, 11.106, 0.0], [0.0, 0.0, 33.04]], "sites_fractional": [["Si", 0.9848, 0.9779, 0.4213], ["Ge", 0.2872, 0.2546, 0.4212], ["Si", 0.0291, 0.5253, 0.4205], ["Ge", 0.2365, 0.7321, 0.4183], ["Si", 0.5346, 0.0159, 0.4168], ["Ge", 0.7287, 0.2337, 0.4151], ["Si", 0.4765, 0.4783, 0.4222], ["Ge", 0.7694, 0.7716, 0.4229], ["Si", 0.1282, 0.3703, 0.3827], ["Ge", 0.39, 0.1196, 0.3757], ["Si", 0.1204, 0.8729, 0.3785], ["Ge", 0.3808, 0.6198, 0.3776], ["Si", 0.6155, 0.3779, 0.3776], ["Ge", 0.8884, 0.1273, 0.3794], ["Si", 0.6289, 0.8704, 0.377], ["Ge", 0.8842, 0.6278, 0.3796], ["Si", 0.0075, 0.2535, 0.3374], ["Ge", 0.2471, 0.9997, 0.3371], ["Si", 0.0021, 0.7511, 0.3357], ["Ge", 0.2459, 0.497, 0.3372], ["Si", 0.5038, 0.2519, 0.3346], ["Ge", 0.753, 0.0017, 0.3369], ["Si", 0.5028, 0.7487, 0.3365], ["Ge", 0.7483, 0.5027, 0.338], ["Si", 0.1223, 0.125, 0.2941], ["Ge", 0.3778, 0.375, 0.2941], ["Si", 0.1223, 0.625, 0.2941], ["Ge", 0.3778, 0.875, 0.2941], ["Si", 0.6223, 0.125, 0.2941], ["Ge", 0.8778, 0.375, 0.2941], ["Si", 0.6223, 0.625, 0.2941], ["Ge", 0.8778, 0.875, 0.2941], ["Si", 0.0027, 0.0, 0.2521], ["Ge", 0.2472, 0.25, 0.2521], ["Si", 0.0027, 0.5, 0.2521], ["Ge", 0.2472, 0.75, 0.2521], ["Si", 0.5027, 0.0, 0.2521], ["Ge", 0.7472, 0.25, 0.2521], ["Si", 0.5027, 0.5, 0.2521], ["Ge", 0.7472, 0.75, 0.2521], ["Si", 0.1223, 0.375, 0.2101], ["Ge", 0.3778, 0.125, 0.2101], ["Si", 0.1223, 0.875, 0.2101], ["Ge", 0.3778, 0.625, 0.2101], ["Si", 0.6223, 0.375, 0.2101], ["Ge", 0.8778, 0.125, 0.2101], ["Si", 0.6223, 0.875, 0.2101], ["Ge", 0.8778, 0.625, 0.2101], ["Si", 0.0027, 0.25, 0.1681], ["Ge", 0.2472, 0.0, 0.1681], ["Si", 0.0027, 0.75, 0.1681], ["Ge", 0.2472, 0.5, 0.1681], ["Si", 0.5027, 0.25, 0.1681], ["Ge", 0.7472, 0.0, 0.1681], ["Si", 0.5027, 0.75, 0.1681], ["Ge", 0.7472, 0.5, 0.1681], ["Si", 0.1223, 0.125, 0.1261], ["Ge", 0.3778, 0.375, 0.1261], ["Si", 0.1223, 0.625, 0.1261], ["Ge", 0.3778, 0.875, 0.1261], ["Si", 0.6223, 0.125, 0.1261], ["Ge", 0.8778, 0.375, 0.1261], ["Si", 0.6223, 0.625, 0.1261], ["Ge", 0.8778, 0.875, 0.1261], ["Si", 0.9945, 0.0069, 0.0869], ["Ge", 0.2544, 0.2463, 0.0822], ["Si", 0.9989, 0.4979, 0.0848], ["Ge", 0.2488, 0.7502, 0.0835], ["Si", 0.5031, 0.9973, 0.0823], ["Ge", 0.7394, 0.2568, 0.084], ["Si", 0.4953, 0.5085, 0.0835], ["Ge", 0.7462, 0.7485, 0.0832], ["Si", 0.1235, 0.3758, 0.0437], ["Ge", 0.3829, 0.1173, 0.0372], ["Si", 0.1017, 0.8702, 0.0489], ["Ge", 0.3871, 0.6408, 0.0358], ["Si", 0.5992, 0.3705, 0.0443], ["Ge", 0.8763, 0.1336, 0.0442], ["Si", 0.6243, 0.8732, 0.0388], ["Ge", 0.8642, 0.6096, 0.0426], ["Si", 0.0254, 0.2288, 0.0049], ["Ge", 0.2224, 0.9902, 0.0068], ["Si", 0.0019, 0.7297, 0.0077], ["Ge", 0.2247, 0.5273, 0.0045], ["Si", 0.5015, 0.1469, 0.9765], ["Ge", 0.7412, 0.0205, 0.0012], ["Si", 0.5383, 0.7398, 0.9895], ["Ge", 0.7119, 0.5002, 0.0013], ["Si", 0.2348, 0.4932, 0.7746], ["Si", 0.3344, 0.1751, 0.837], ["Si", 0.761, 0.508, 0.549], ["O", 0.5852, 0.9611, 0.8845], ["Ga", 0.1958, 0.7062, 0.6336], ["O", 0.4095, 0.1715, 0.8794], ["O", 0.0518, 0.0093, 0.4647], ["O", 0.982, 0.2596, 0.9583], ["O", 0.0218, 0.3329, 0.7304], ["O", 0.7804, 0.8725, 0.5409], ["Si", 0.9675, 0.2599, 0.8577], ["O", 0.937, 0.7857, 0.968], ["Si", 0.5289, 0.562, 0.6527], ["O", 0.3732, 0.5771, 0.5402], ["O", 0.0258, 0.052, 0.6386], ["O", 0.8371, 0.1051, 0.6797], ["O", 0.4234, 0.2169, 0.8016], ["Si", 0.892, 0.4019, 0.6221], ["O", 0.4722, 0.7438, 0.7554], ["Si", 0.4819, 0.922, 0.9169], ["O", 0.155, 0.6877, 0.9164], ["O", 0.6678, 0.5764, 0.7953], ["O", 0.3657, 0.9541, 0.7491], ["O", 0.527, 0.9111, 0.8073], ["O", 0.6241, 0.5154, 0.5355], ["Si", 0.5481, 0.0945, 0.6964], ["O", 0.7719, 0.3073, 0.4594], ["O", 0.0929, 0.5357, 0.7713], ["O", 0.5073, 0.0414, 0.5983], ["Ga", 0.1507, 0.4621, 0.6446], ["O", 0.5525, 0.1454, 0.7423], ["O", 0.5258, 0.5587, 0.4577], ["O", 0.3467, 0.9693, 0.5168], ["Si", 0.8887, 0.3642, 0.4815], ["Ga", 0.5647, 0.1526, 0.5597], ["O", 0.4744, 0.9463, 0.4538], ["O", 0.9886, 0.2727, 0.8114], ["O", 0.3623, 0.3945, 0.892], ["O", 0.8519, 0.6489, 0.71], ["O", 0.2545, 0.9114, 0.9622], ["O", 0.5095, 0.4193, 0.6539], ["Si", 0.6281, 0.4653, 0.7666], ["O", 0.2908, 0.497, 0.8195], ["Ga", 0.2722, 0.0231, 0.7119], ["O", 0.8805, 0.7256, 0.8111], ["O", 0.4113, 0.056, 0.6764], ["O", 0.117, 0.1172, 0.9918], ["Si", 0.9081, 0.8943, 0.9362], ["O", 0.316, 0.8173, 0.8127], ["O", 0.122, 0.6523, 0.0002], ["O", 0.9449, 0.7722, 0.4927], ["O", 0.1888, 0.1542, 0.7244], ["O", 0.1894, 0.129, 0.5346], ["O", 0.7247, 0.738, 0.4733], ["O", 0.8155, 0.6427, 0.5429], ["O", 0.9931, 0.5238, 0.9396], ["Si", 0.9222, 0.7751, 0.7177], ["O", 0.9983, 0.2701, 0.4829], ["O", 0.1706, 0.9138, 0.6889], ["O", 0.2301, 0.2788, 0.8409], ["Si", 0.3665, 0.6216, 0.5853], ["Si", 0.7735, 0.5369, 0.692], ["O", 0.4947, 0.6125, 0.6088], ["O", 0.4879, 0.7724, 0.5094], ["O", 0.4689, 0.0301, 0.9495], ["O", 0.2904, 0.7994, 0.4627], ["Ga", 0.5113, 0.607, 0.5107], ["O", 0.9452, 0.8517, 0.6752], ["Si", 0.6219, 0.9752, 0.8368], ["Si", 0.2575, 0.4139, 0.8586], ["O", 0.4595, 0.2657, 0.9518], ["O", 0.887, 0.8353, 0.8923], ["Si", 0.7957, 0.602, 0.8182], ["Si", 0.0645, 0.9219, 0.6555], ["Ga", 0.1009, 0.6609, 0.73], ["O", 0.2334, 0.2142, 0.9296], ["O", 0.7218, 0.4583, 0.7293], ["O", 0.7493, 0.9067, 0.8344], ["O", 0.8206, 0.0343, 0.6015], ["O", 0.228, 0.4876, 0.9531], ["Si", 0.2768, 0.9088, 0.8489], ["Si", 0.4187, 0.8591, 0.7799], ["Si", 0.1601, 0.2944, 0.72], ["Si", 0.4019, 0.8638, 0.4867], ["O", 0.8968, 0.255, 0.6208], ["O", 0.4351, 0.1852, 0.5266], ["Ga", 0.9754, 0.4019, 0.777], ["Si", 0.3619, 0.2625, 0.9149], ["O", 0.3812, 0.3764, 0.4365], ["Si", 0.4288, 0.6234, 0.7338], ["Ga", 0.0511, 0.1395, 0.5067], ["O", 0.7515, 0.6605, 0.8623], ["Ga", 0.8973, 0.3954, 0.9343], ["O", 0.6646, 0.5958, 0.6661], ["O", 0.863, 0.9025, 0.4288], ["O", 0.0271, 0.1508, 0.8798], ["O", 0.2567, 0.5563, 0.6122], ["O", 0.6278, 0.6277, 0.9816], ["Si", 0.5247, 0.2886, 0.6329], ["O", 0.3668, 0.892, 0.8886], ["Si", 0.3182, 0.1181, 0.5108], ["O", 0.5975, 0.2848, 0.5914], ["Si", 0.8923, 0.1159, 0.6348], ["O", 0.4368, 0.6275, 0.6851], ["Si", 0.8044, 0.0126, 0.5529], ["O", 0.9431, 0.4781, 0.4561], ["O", 0.148, 0.8873, 0.8678], ["O", 0.1391, 0.614, 0.6762], ["O", 0.2781, 0.1607, 0.4647], ["Si", 0.5608, 0.2004, 0.7874], ["O", 0.495, 0.5037, 0.7502], ["O", 0.1052, 0.8338, 0.6184], ["O", 0.8721, 0.4853, 0.8077], ["O", 0.7582, 0.4159, 0.9602], ["O", 0.7879, 0.4637, 0.595], ["O", 0.0344, 0.9696, 0.9349], ["O", 0.6285, 0.1177, 0.4321], ["O", 0.5114, 0.8042, 0.9459], ["O", 0.84, 0.8723, 0.7413], ["Si", 0.8197, 0.7902, 0.8518], ["Ga", 0.0312, 0.895, 0.5101], ["Si", 0.8141, 0.7559, 0.5129], ["O", 0.2834, 0.0429, 0.8292], ["O", 0.7023, 0.0986, 0.5354], ["O", 0.8587, 0.4473, 0.6677], ["O", 0.943, 0.0331, 0.5329], ["O", 0.0241, 0.4524, 0.6116], ["O", 0.1533, 0.8414, 0.5374], ["Ga", 0.0886, 0.1361, 0.9307], ["O", 0.3199, 0.7613, 0.597], ["O", 0.3898, 0.2304, 0.6257], ["Ga", 0.7825, 0.9744, 0.7038], ["O", 0.8809, 0.3437, 0.8824], ["O", 0.6233, 0.333, 0.787], ["Ga", 0.2432, 0.9034, 0.5752], ["O", 0.5887, 0.2039, 0.6676], ["O", 0.6435, 0.143, 0.987], ["Si", 0.1267, 0.5489, 0.9228], ["O", 0.132, 0.6185, 0.4354], ["O", 0.1397, 0.4699, 0.8802], ["O", 0.8442, 0.4127, 0.524], ["O", 0.1978, 0.343, 0.6757], ["Ga", 0.1638, 0.8481, 0.921], ["O", 0.2853, 0.6069, 0.7467], ["O", 0.6333, 0.113, 0.8193], ["O", 0.2723, 0.0176, 0.6121], ["O", 0.6243, 0.972, 0.6957], ["O", 0.2481, 0.3657, 0.7533], ["Si", 0.3943, 0.0837, 0.6245], ["O", 0.7964, 0.9732, 0.9527]]}, "definitions": "The barrier for holes is the channel's valence edge less the insulator's, and that for electrons is the insulator's conduction edge less the channel's. By our own rule, the glass's valence edge passes over one filled level for every 20 anions, which in oxides usually puts it 0.2 to 0.7 eV under the highest, and with nitrogen can put it further. Its conduction edge passes over up to as many empty levels that are spread over fewer than ten atoms.", "run_times": ["r²SCAN and HSE06 on the channel's crystal in our DFT code (8 atoms): 40 s on 16 vCPUs (AMD EPYC).", "melt, quench and vibrations of the glass with PET-MAD, 6 runs (114 atoms): 1,283 to 2,801 s each on 4 vCPUs (AMD EPYC, Intel Xeon).", "r²SCAN relaxation of the glass in our DFT code, 6 runs (114 atoms): 145 to 784 s each on 16 vCPUs (AMD EPYC, Intel Xeon).", "levels of the glass in our DFT code, once with HSE06 and twice with dielectric-dependent PBE0, 6 runs (114 atoms): 273 to 791 s each on 16 vCPUs (AMD EPYC, Intel Xeon).", "melt and quench of the insulator on the channel with PET-MAD, 10 runs (238 atoms): 671 to 2,438 s each on 16 vCPUs (AMD EPYC, Intel Xeon).", "r²SCAN relaxation of the stack in our DFT code, 10 runs (238 atoms): 186 to 750 s each on 16 vCPUs (AMD EPYC, Intel Xeon)."]}